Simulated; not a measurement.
{"film": "amorphous InGaZnO₄", "defect": "one added H", "method": "Plane-wave PAW DFT in VASP 6.6.1, with the potentials In_d, Ga_d_GW, Zn, O and H, at 450 eV, in a periodic amorphous cell of about 72 metal atoms, made self-consistent at the one k-point (¼, ¼, ¼). Each run begins with a rough one in PBEsol, which in a charged cell gives a BRMIX warning, as it starts from neutral atoms. Every run is a single point at a structure that r²SCAN relaxed in our DFT code, in a cell that a learned potential had quenched. A defect's structure is a minimum from a search about one site. It needn't be the lowest there, nor its charge the stable one. The cell has one defect for about 100 O, and a uniform background cancels any charge. Its O are matched to the perfect film's by the least movement, which also names any vacant site, and a distance from the defect is from the nearest of that site and its H. r²SCAN and LAK are meta-GGAs, and HSE06 is a screened hybrid. A shift is a core electron's binding energy, as XPS sees it, less its element's mean in the perfect cell. An initial-state shift has no hole, and is that of the depth of r²SCAN's 1s level, for the metals too. A shift with the hole comes from the cost in total energy of taking an electron from one atom's O 1s, In 3d, Ga 2p or Zn 2p shell and out of the cell, while the valence electrons relax, without spin, and the atoms and the other core electrons are held. That cost less the 1s level's depth is set against its mean over eight O, or two atoms of that metal, drawn at random from the perfect cell, and the difference is added to the initial-state shift. A defect's cell is aligned with the perfect one on the levels of the half of the atoms that lie furthest from the defect. The atoms described are any hydroxyl's O, the nearest metal to any H on metal and, where electrons are trapped, the nearby metal or pair of metals whose spheres gain most s electrons in r²SCAN. Beside an H, those must also match the metals that hold the electrons in our DFT code. If that leaves no O or no metal, the most changed one is added, which is that within 4 Å whose 1s level the defect moves most, up or down. In, Ga and Zn count as bonded to O within 2.65, 2.35 and 2.5 Å, and to H within 2.45, 2.2 and 2.25, and H to O within 1.3.", "film's_making": "The film is modelled by 8 cubic, periodic and stoichiometric cells of 168 atoms, with no surface and no hydrogen of their own. A learned potential cooled each from a melt, at 10 K/ps from 1,900 to 700 K, at no pressure. r²SCAN relaxed the cells to zero pressure, though a cube keeps a shear stress of about 1 GPa, and aged them: it put a vacancy (neutral, and +2) or a proton at each O, or a hydride beside each metal atom, relaxed, undid that and relaxed again, and kept any form that was over 0.04 eV lower with no O–O or metal–metal bond. A wider search can still find lower ones. A sputtered or ALD film isn't made so, and its structure may differ.", "known_errors": "An initial-state shift can have the wrong sign beside a defect: in our first 450 or so defects, r²SCAN's hole added 0.4 to 1.0 eV at a hydroxyl, and took 0.3 to 1.0 eV from a metal with trapped electrons, 0.2 ± 0.1 from a hydride's metal and 0.1 ± 0.2 from an O beside a vacancy. Beside a charged defect that was alone, with no free carriers, the shifts would be roughly 0.2 eV higher for each positive charge and lower for each negative one, which can be 100% of them, and that isn't added. The few drawn atoms leave the zero of the shifts with a hole unsure by about 0.04 eV, or 8% of a shift of 0.5 eV. In five defects' cells, a cutoff of 600 eV or four k-points moved r²SCAN's shifts by at most 0.01 eV, or 2% of their mean size. Between gases, such shifts were within about 5% of those of PySCF with all electrons, though each metal had only two or three gases. No larger cell was tried, and no second code has repeated a film.", "lab_check": "Against hydroxyls' measured O 1s shifts in eight crystalline hydroxides and oxyhydroxides, r²SCAN's were 14% (0.16 eV) off on average, mostly too small, which passes our bar of 25%. LAK's and HSE06's were 12% off. In amorphous InGaZnO₄, ZnGa₂O₄ and ZnAl₂O₄, seven separations of O 1s from a metal's line, less the same in that metal's own oxide, were 92% (0.23 eV) off in r²SCAN, which misses that bar, though the sources themselves scatter by 0.1 to 0.3 eV. The shifts of metal–metal bonds in GaSe and InSe had the right sign and were 33% too small, but are too few for a test. No shift at a vacancy or a hydride was checked.", "series": "XPS shifts: added H atoms in amorphous InGaZnO₄", "cell": {"name": "cell 6, site 119", "atoms_with_no_defect": "In24 Ga24 Zn24 O96", "side_Å": 12.75, "film's_density_g/cm³": 5.84}, "charge": "−1", "hydrogen_is": "a hydroxyl", "atoms_within_4_Å_of_the_defect_or_described_below,_by_their_numbers_in_this_cell,_xyz_in_Å": "H 168: 0.00 0.00 0.00; O 106: 0.67 -0.36 -0.63; O 146: -1.39 0.33 0.77; In 16: -0.99 -1.69 -1.67; O 91: 1.12 2.34 -0.41; Zn 52: 2.61 -0.23 -0.27; O 83: -0.41 -2.60 0.26; Ga 38: 1.61 1.66 1.30; In 8: -1.19 -1.44 1.93; In 14: 0.88 1.29 -2.24; Zn 69: -1.24 2.28 0.98; O 127: -0.83 0.22 -2.75; Ga 37: -3.11 0.16 -0.08; O 116: 0.73 -1.43 2.93; Zn 61: 1.49 -2.99 -0.45; O 162: 0.22 2.46 2.32; O 118: -2.94 -1.17 -1.38; O 124: -2.77 1.66 -1.32; O 119: 2.64 -0.03 -2.31; O 102: 0.86 -2.59 -2.28; Zn 60: 2.26 -0.20 2.77; O 74: 3.25 -2.09 -0.13; O 85: -3.59 -0.99 1.41", "about_this_form": ["Its H is bonded as at charge +1, and metals nearby trap the two further electrons. Except in Ga-rich films with no In, such forms nearly always lie over their site's form at +1 in HSE06, even with the Fermi level at the conduction edge."], "atoms": [{"line": "O 1s of atom 106", "is": "a hydroxyl's O", "neighbours_(and_how_many_O_each_metal_has)": "Zn at 1.98 Å (4 O), In at 2.32 Å (6 O), In at 2.37 Å (7 O); H at 0.990 Å", "from_the_defect_Å": 0.99, "in_the_perfect_film": "Ga at 1.83 Å (4 O), Zn at 1.90 Å (4 O), Zn at 1.93 Å (4 O)", "moved_from_there_Å": 2.13, "initial-state_shift_in_r²SCAN_eV": -0.38, "of_which_the_change_from_the_perfect_film_eV": -0.8, "shift_with_the_hole_eV": {"r²SCAN": 0.0, "LAK": 0.07, "HSE06": -0.04}}, {"line": "Ga 2p of atom 38", "is": "a metal with a share of the trapped electrons", "neighbours": "O at 1.89, 1.90 and 1.91 Å; nearest metal Zn at 2.46 Å", "from_the_defect_Å": 2.65, "in_the_perfect_film": "O at 1.83, 1.83, 1.84 and 1.84 Å; nearest metal Zn at 2.75 Å", "moved_from_there_Å": 0.42, "s_electrons_gained_in_r²SCAN": 0.1, "initial-state_shift_in_r²SCAN_eV": 0.1, "of_which_the_change_from_the_perfect_film_eV": 0.21, "shift_with_the_hole_eV": {"r²SCAN": -0.39, "LAK": -0.43, "HSE06": -0.44}}, {"line": "Zn 2p of atom 60", "is": "a metal with a share of the trapped electrons", "neighbours": "O at 1.96, 1.99 and 2.11 Å; nearest metal Ga at 2.46 Å", "from_the_defect_Å": 3.58, "in_the_perfect_film": "O at 1.91, 1.93, 1.98 and 2.03 Å; nearest metal Zn at 2.92 Å", "moved_from_there_Å": 0.28, "s_electrons_gained_in_r²SCAN": 0.05, "initial-state_shift_in_r²SCAN_eV": 0.74, "of_which_the_change_from_the_perfect_film_eV": 0.43, "shift_with_the_hole_eV": {"r²SCAN": 0.08, "LAK": 0.05, "HSE06": 0.07}}], "other_atoms_within_4_Å": {"columns": "the atom (and its neighbours), its distance from the defect in Å, its initial-state shift in r²SCAN, and the change in that from the perfect film, in eV", "rows": ["O 146 (InGaZn) 1.62 -0.31 -0.01", "In 16 (7 O, was 6 O) 2.57 -0.18 -0.15", "O 91 (InGaZn) 2.63 -0.27 -0.23", "Zn 52 (4 O) 2.63 0.43 0.21", "O 83 (In2Zn2) 2.65 0.11 -0.34", "In 8 (5 O, was 4 O) 2.68 0.26 -0.24", "In 14 (6 O) 2.74 -0.11 0.18", "Zn 69 (4 O) 2.78 -0.35 -0.07", "O 127 (In2Ga2) 2.88 -0.41 -0.05", "Ga 37 (5 O) 3.12 -0.36 0.17", "O 116 (InGaZn, was In2GaZn) 3.34 -0.14 -0.40", "Zn 61 (4 O) 3.37 0.40 -0.09", "O 162 (InGaZn) 3.39 0.06 -0.12", "O 118 (In2Ga) 3.45 -0.84 -0.04", "O 124 (InGa2) 3.49 -0.50 -0.02", "O 119 (In3Zn) 3.51 -0.56 -0.52", "O 102 (In2GaZn) 3.56 -0.09 -0.16", "O 74 (GaZn3) 3.87 0.79 0.01", "O 85 (In2GaZn, was InGaZn) 3.98 -0.31 0.43"]}, "initial-state_shifts_in_r²SCAN_of_the_cell's_95_O_other_than_a_hydroxyl's": {"mean_change_from_the_perfect_film_of_the_12_within_4_Å_eV": -0.12, "greatest_eV": {"here": 0.79, "at_the_same_sites_in_the_perfect_film": 0.78}, "number_over_+0.8_eV": {"here": 0, "at_the_same_sites_in_the_perfect_film": 0}}, "rough_addition_to_the_shifts_beside_the_defect_if_it_were_alone,_with_no_background_or_free_carriers,_as_a_point_charge_in_the_film's_calculated_static_permittivity_eV": -0.2, "mean_seconds_for_one_hole_on_16_vCPUs,_with_the_last_two_starting_from_r²SCAN's_orbitals": {"the start in PBEsol": 245, "r²SCAN": 474, "LAK": 471, "HSE06": 3083}, "run_times": ["r²SCAN ground state, with core levels and field gradients, in VASP, 2 runs (168 to 169 atoms): 497 to 942 s each on 16 vCPUs (AMD EPYC, Intel Xeon).", "single points with a core hole in r²SCAN, then LAK, then HSE06, in VASP, 3 runs (169 atoms): 3,597 to 4,779 s each on 16 vCPUs (AMD EPYC, Intel Xeon).", "LAK ground state, with core levels and field gradients, in VASP (169 atoms): 715 s on 16 vCPUs (Intel Xeon).", "HSE06 ground state, with core levels and field gradients, in VASP (169 atoms): 2,199 s on 16 vCPUs (AMD EPYC)."]}